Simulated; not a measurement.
{"property": "binding energies and charge levels of a defect pair", "host": "zircon, ZrSiO₄", "formula": "ZrSiO4", "space_group": "I4_1/amd", "defect": "Al on a site of Si next to Al on a site of Si", "symbol": "Al_Si–Al_Si", "method": "The defects' values and the gaps are calculated by DFT, and not measured. The main ones are the hybrid HSE06's, with PBE0's and r²SCAN's beside them where those were obtained. The program is the DFT code, a plane-wave PAW code, at 420 eV, with one mean-value k-point in each supercell. In every functional the cell is held at r²SCAN's lattice, and the host's sites and the distances between them are r²SCAN's. At each charge r²SCAN relaxed many starts in the small cell (sites, bonds made or broken, spins and random moves), and the best of those in the main cell. HSE06 then relaxed the best few at the charges that might be stable, with further starts where a carrier might settle on one atom. PBE0, whose gap is wider, relaxed HSE06's lowest states again. Charged cells have Kumagai and Oba's correction (Phys. Rev. B 89, 195205), by our own code, with the static permittivity. Band edges are the perfect crystal's in the same functional, a hybrid's from a coarse mesh plus r²SCAN's change to a fine one, and they aren't shifted to the measured gap. As a check of the size, r²SCAN's lowest structures were relaxed again in the large cell. There is no spin–orbit coupling, dispersion term or vibrational energy. Each run's spin is collinear and fixed. Open shells with no net spin were tried only on dangling bonds in a covalent crystal, or where some moments had turned over by themselves. Holes on separate anions were mostly tried only with parallel spins, so their net spin is undecided.", "known_error": "Against 60 measured levels of pairs, most of them in Si and none a deep one in an oxide, this method's HSE06 missed by 0.09 eV on average and by at most 0.42, so close levels or spins may be in the wrong order, and 14 of the 60 came out metastable or at or beyond a band's edge. Against 18 measured binding energies HSE06 missed by 0.21 eV on average and by at most 0.74, nearly always binding too strongly. Other functionals' values weren't checked against measurements. Levels in wide-gap oxides and nitrides are probably less sure, since they move with the share of exact exchange. The large cell moved about 95% of r²SCAN's levels and bindings by 0.09 eV or less, though it tends to move a layered host's further. Searching 61 defects again, with three times the random moves, found a lower state in HSE06 for 5 of them, by 0.2 to 0.5 eV, and at 7 of 183 stable charges.", "definitions": "The two parts are nearest neighbours of their kinds of site, and an interstitial lies beside its partner or on an atom beside it. A binding energy is the separate parts' energy less the pair's, so it's positive where they attract. At a fixed charge the parts share it in the cheapest way that their counted states allow, which may leave a hole (h⁺) or an electron (e⁻) to the crystal. At a given Fermi level each has its own stable charge, and electrons come and go at that level. A neutral defect is the lowest of its neutral state and its charged ones with their carriers given to the crystal, at the band's edge or self-trapped. Each charge has the lowest sites, shape and spin that were found for it, so a level may join states on unlike sites. Levels are thermodynamic. Stable charges, structures and unlabelled values are HSE06's. A level at or just beyond an edge is of a localised state, and may lie inside the real gap, above all where HSE06's is too narrow. Another functional's values are for the same charges, from its own valence band, and may lie outside its own gap. They're left out where no such state was obtained in it, or its lowest isn't counted. A state isn't counted if a carrier has over 30% of its weight spread on the far half of the atoms, so shallow, hydrogen-like levels are missing, and such a donor or acceptor shows as charged across the gap. Nor is one in which the host breaks down at an extreme charge, by joining its anions with more holes than the parts bring or by further atoms leaving their sites, though most that have a milder charge's shape do count, as do most pairs with v_O at +2. Such states weren't searched in full. A state's energy is its cell's less the perfect cell's, with its electrons exchanged at the valence band's top and no reservoir for its atoms. Its nearest atoms are in Å from its middle. An atom's moment is the spin in its share of the cell, which can be a neighbour's dangling bond's. A small v is a vacancy.", "notes_with_values_in_HSE06_unless_they_name_another_method": ["Some of these results are doubtful; see the notes after them."], "band_gap_eV": {"HSE06": 6.45, "PBE0": 7.23, "r2SCAN": 5.24}, "binding_energies": {"at_fixed_charge": [{"reaction": "Al_Si(+1) + Al_Si(+1) → Al_Si–Al_Si(+2)", "doubt": "Undecided, since in HSE06 it would move by +0.8 eV with the rearranged states that aren't counted.", "binding_eV": {"HSE06": 0.93, "PBE0": 0.92}}, {"reaction": "Al_Si(0) + Al_Si(+1) → Al_Si–Al_Si(+1)", "doubt": "Undecided, since in HSE06 it would move by -0.5 eV with the rearranged states that aren't counted.", "binding_eV": {"HSE06": 1.11, "PBE0": 1.1}}, {"reaction": "Al_Si(0) + Al_Si(0) → Al_Si–Al_Si(0)", "binding_eV": {"HSE06": 0.88, "PBE0": 0.88, "r2SCAN": 0.08, "r2SCAN_in_the_large_cell": 0.05}}, {"reaction": "Al_Si(-1) + Al_Si(-1) → Al_Si–Al_Si(-2)", "binding_eV": {"HSE06": -0.23, "PBE0": -0.23, "r2SCAN": -0.23, "r2SCAN_in_the_large_cell": -0.24}}], "by_fermi_level_in_HSE06": [{"fermi_level": "the valence band's top", "reaction": "Al_Si(+1) + Al_Si(+1) → Al_Si–Al_Si(+2)", "doubt": "Undecided, since in HSE06 it would move by -1.3 eV with the rearranged states that aren't counted.", "binding_eV": {"HSE06": 0.93}}, {"fermi_level": "mid-gap", "reaction": "Al_Si(-1) + Al_Si(-1) → Al_Si–Al_Si(-2)", "binding_eV": {"HSE06": -0.23}}, {"fermi_level": "the host's own trapped electron's", "reaction": "Al_Si(-1) + Al_Si(-1) → Al_Si–Al_Si(-2)", "binding_eV": {"HSE06": -0.23}}], "between_neutral_defects_in_HSE06": {"binding_eV": {"HSE06": 0.88}, "with_their_carriers_in_the_crystal": []}}, "stable_charges_in_HSE06": [2, 1, 0, -2], "charge_transition_levels": [{"transition": "(+2/+1)", "above_valence_band_eV": {"HSE06": 0.02, "PBE0": 0.4}, "below_conduction_band_in_HSE06_eV": 6.43}, {"transition": "(+1/0)", "above_valence_band_eV": {"HSE06": 0.42, "PBE0": 0.81}, "below_conduction_band_in_HSE06_eV": 6.03}, {"transition": "(0/-2)", "above_valence_band_eV": {"HSE06": 1.16, "PBE0": 1.54, "r2SCAN": 0.26, "r2SCAN_in_the_large_cell": 0.27}, "below_conduction_band_in_HSE06_eV": 5.29}], "levels_of_metastable_charges_between": [{"transition": "(0/-1)", "above_valence_band_eV": {"HSE06": 1.43, "r2SCAN": 0.13}, "below_conduction_band_in_HSE06_eV": 5.02}, {"transition": "(-1/-2)", "above_valence_band_eV": {"HSE06": 0.88, "r2SCAN": 0.4}, "below_conduction_band_in_HSE06_eV": 5.57}], "parts_alone": {"Al_Si": {"stable_charges_in_HSE06": [1, 0, -1], "charge_transition_levels": [{"transition": "(+1/0)", "above_valence_band_eV": {"HSE06": 0.19, "PBE0": 0.58}, "below_conduction_band_in_HSE06_eV": 6.26}, {"transition": "(0/-1)", "above_valence_band_eV": {"HSE06": 0.6, "PBE0": 0.99, "r2SCAN": 0.11, "r2SCAN_in_the_large_cell": 0.13}, "below_conduction_band_in_HSE06_eV": 5.85}]}}, "states": [{"method": "HSE06", "charge": 2, "stable_for_fermi_levels_eV": [0.0, 0.02], "net_spin_μB": 2, "structure": "One Al lies on a 4-fold site of Si, with 4 O at 1.69 to 1.85 Å. One Al lies on a 4-fold site of Si, with 4 O at 1.70 to 1.81 Å. Those two atoms are 3.41 Å apart. Of the host's other atoms, these have drawn together: O–O from 2.85 to 1.44 Å. Of the host's other atoms, these have drawn apart: O–Zr from 2.28 to 3.23 Å and O–Zr from 2.28 to 2.96 Å. Its largest moments, in μB, are 0.73 on O, 0.58 on O and 0.56 on O.", "energy_eV": {"HSE06": 202.204}, "of_which_Kumagai_Oba_correction_eV": 0.462, "nearest_atoms": ["Al 0.14 1.54 -0.72", "Al -0.14 -1.54 0.72", "O 1.25 1.76 0.54", "O -0.06 -2.67 1.98", "O -0.11 2.72 -1.93", "O 1.18 -1.61 -0.40", "O -1.38 -1.84 -0.48", "O 0.06 -0.04 -1.46", "O -0.64 0.08 1.33", "O -1.19 1.13 0.50"]}, {"method": "HSE06", "charge": 1, "stable_for_fermi_levels_eV": [0.02, 0.42], "net_spin_μB": 1, "structure": "One Al lies on a 4-fold site of Si, with 4 O at 1.69 to 1.85 Å. One Al lies on a 4-fold site of Si, with 4 O at 1.68 to 1.83 Å. Those two atoms are 3.49 Å apart. Of the host's other atoms, these have drawn together: O–O from 2.85 to 1.44 Å. Of the host's other atoms, these have drawn apart: O–Zr from 2.28 to 3.22 Å. Its largest moments, in μB, are 0.56 on O and 0.39 on O.", "energy_eV": {"HSE06": 202.221}, "of_which_Kumagai_Oba_correction_eV": 0.111, "nearest_atoms": ["Al 0.20 1.58 -0.70", "Al -0.20 -1.58 0.70", "O -1.35 -1.82 -0.51", "O 1.30 1.81 0.57", "O -0.01 -2.66 2.01", "O -0.06 2.80 -1.88", "O 0.25 0.17 -1.68", "O 1.18 -1.47 -0.38", "O -0.56 0.09 1.34", "O -1.13 1.11 0.50"], "next_state_found": {"method": "HSE06", "higher_by_eV": {"HSE06": 0.14}, "net_spin_μB": 1, "structure": "One Al lies on a 4-fold site of Si, with 4 O at 1.68 to 1.85 Å. One Al lies on a 4-fold site of Si, with 4 O at 1.70 to 1.86 Å. Those two atoms are 3.62 Å apart. Of the host's other atoms, these have drawn together: O–O from 2.85 to 1.44 Å. Of the host's other atoms, these have drawn apart: O–Zr from 2.28 to 3.23 Å. Its largest moments, in μB, are 0.80 on O."}}, {"method": "HSE06", "charge": 0, "stable_for_fermi_levels_eV": [0.42, 1.16], "net_spin_μB": 0, "structure": "One Al lies on a 4-fold site of Si, with 4 O at 1.70 to 1.86 Å. One Al lies on a 4-fold site of Si, with 4 O at 1.70 to 1.86 Å. Those two atoms are 3.53 Å apart. Of the host's other atoms, these have drawn together: O–O from 2.85 to 1.45 Å. Of the host's other atoms, these have drawn apart: O–Zr from 2.28 to 3.17 Å.", "energy_eV": {"HSE06": 202.645}, "of_which_Kumagai_Oba_correction_eV": 0, "nearest_atoms": ["Al 0.14 1.61 -0.71", "Al -0.14 -1.61 0.71", "O -1.36 -1.72 -0.46", "O 0.02 0.41 -1.91", "O 1.26 1.80 0.57", "O 1.19 -1.57 -0.36", "O -0.06 -2.66 2.07", "O -0.11 2.92 -1.79", "O -0.56 0.08 1.39", "O -1.14 1.09 0.54", "Zr -0.06 -1.62 -2.24", "Zr -0.06 1.67 -3.67"], "next_state_found": {"method": "HSE06", "higher_by_eV": {"HSE06": 0.8}, "net_spin_μB": 2, "structure": "One Al lies on a 4-fold site of Si, with 4 O at 1.71 to 1.80 Å. One Al lies on a 4-fold site of Si, with 4 O at 1.69 to 1.77 Å. Those two atoms are 3.56 Å apart. Of the host's other atoms, these have drawn apart: O–Zr from 2.28 to 3.01 Å. Its largest moments, in μB, are 0.69 on O, 0.65 on O and 0.57 on O."}}, {"method": "HSE06", "charge": -1, "stable_for_fermi_levels_eV": null, "net_spin_μB": 1, "structure": "One Al lies on a 4-fold site of Si, with 4 O at 1.73 to 1.74 Å. One Al lies on a 4-fold site of Si, with 4 O at 1.70 to 1.81 Å. Those two atoms are 3.73 Å apart. Its largest moments, in μB, are 0.83 on O.", "energy_eV": {"HSE06": 204.078}, "of_which_Kumagai_Oba_correction_eV": 0.133}, {"method": "HSE06", "charge": -2, "stable_for_fermi_levels_eV": [1.16, 6.45], "net_spin_μB": 0, "structure": "One Al lies on a 4-fold site of Si, with 4 O at 1.73 Å. One Al lies on a 4-fold site of Si, with 4 O at 1.73 Å. Those two atoms are 3.62 Å apart.", "energy_eV": {"HSE06": 204.96}, "of_which_Kumagai_Oba_correction_eV": 0.505, "nearest_atoms": ["Al 0.00 1.65 -0.74", "Al 0.00 -1.65 0.74", "O 1.26 -1.65 -0.44", "O -1.26 1.65 0.44", "O 1.26 1.65 0.44", "O -1.26 -1.65 -0.44", "O 0.00 0.41 -1.95", "O 0.00 -0.41 1.95", "O 0.00 -2.92 1.93", "O 0.00 2.92 -1.92", "Zr 0.00 1.65 -3.72", "Zr 0.00 -1.65 3.72"]}], "search": {"charges_tried": [-4, -3, -2, -1, 0, 1, 2], "r2SCAN_relaxations_in_the_small_cell": 296, "r2SCAN_relaxations_in_the_main_cell": 28, "HSE06_relaxations": 30}, "host_crystal": {"lattice": "relaxed in r²SCAN", "primitive_cell_Å": ["3.3118 3.3118 2.9941", "-3.3118 -3.3118 2.9941", "3.3118 -3.3118 -2.9941"], "atoms_Å": ["Zr 0.0000 -1.6559 0.7485", "Zr 3.3118 -1.6559 2.2456", "Si 3.3118 -1.6559 -0.7485", "Si 0.0000 -1.6559 3.7426", "O 3.3118 -2.8747 -1.8211", "O 0.0000 -0.4371 4.8152", "O 1.2188 -1.6559 2.6700", "O 2.0930 -1.6559 0.3241", "O 0.0000 -3.7489 1.1729", "O 3.3118 0.4371 1.8211", "O -1.2188 -1.6559 2.6700", "O 4.5306 -1.6559 0.3241"], "static_permittivity_in_r2SCAN_xx_yy_zz": [12.6, 12.6, 11.9], "supercells": {"small": {"atoms": 96, "nearest_image_Å": 11.1}, "main": {"atoms": 180, "nearest_image_Å": 13.8, "matrix": [[-3, -2, -2], [2, 0, -1], [0, -1, 2]], "k_point": [0.23, -0.23, -0.25]}, "large": {"atoms": 360, "nearest_image_Å": 16}}}, "notes_on_the_results": {"notes_with_values_in_HSE06_unless_they_name_another_method": ["Al_Si–Al_Si(+2) is metastable: in r²SCAN the same atoms are 0.50 eV lower as another defect, which isn't counted and wasn't itself searched. There: One O lies 0.93 Å from a 4-fold site of Si, with 2 O at 1.46 Å and 1 Zr at 2.87 Å. One Al lies on a 4-fold site of Si, with 4 O at 1.66 to 1.80 Å and 1 Al at 2.35 Å. One Al lies between the sites, with 6 O at 1.75 to 2.00 Å and 1 Al at 2.35 Å. A 3-fold site of O is empty, 1.50 Å from the O, 5.42 Å from the Al and 3.07 Å from the Al.", "Al_Si–Al_Si(+2) has more bonds between the host's anions than at -2, so its further holes may be held by the rearranged host as much as by the defect.", "Al_Si–Al_Si(+1) has more bonds between the host's anions than at -2, so its further holes may be held by the rearranged host as much as by the defect.", "Al_Si–Al_Si(+1) has a state in which atoms of the host have joined or left their sites to take the further holes, which isn't counted. It would lie under the less positive charges for a Fermi level below 1.16 eV. The state that is given lies 0.74 eV above it.", "Al_Si–Al_Si(+2) has a state in which atoms of the host have joined or left their sites to take the further holes, which isn't counted. It would lie under the less positive charges for a Fermi level below 1.28 eV. The state that is given lies 2.38 eV above it.", "Al_Si(+2) has a state in which atoms of the host have joined or left their sites to take the further holes, which isn't counted. It would lie under the less positive charges for a Fermi level below 0.87 eV.", "In HSE06 the host traps an electron by itself, 0.09 eV from the band's edge, so a further one that a defect holds no more than 0.05 eV deeper isn't counted."]}, "run_times": ["search of many r²SCAN relaxations, four at a time, in the small cell, 8 runs (96 atoms): 559 to 1,879 s each on 16 vCPUs (AMD EPYC).", "r²SCAN relaxation, in the main cell, 29 runs: 53 to 393 s each on 8 vCPUs (AMD EPYC, Intel Xeon).", "HSE06 band edges, in the primitive cell (12 atoms): 13 s on 32 vCPUs (AMD EPYC).", "r²SCAN band edges, in the primitive cell, 2 runs (12 atoms): 6 to 14 s each on 32 vCPUs (AMD EPYC).", "HSE06 relaxation, in the main cell, 31 runs: 6 to 31 s each on one H100.", "r²SCAN relaxation, in the large cell, 5 runs: 5 to 13 s each on one H100.", "PBE0 relaxation, in the main cell, 5 runs: 6 to 14 s each on one H100.", "PBE0 band edges, in the primitive cell (12 atoms): 22 s on 32 vCPUs (AMD EPYC)."]}